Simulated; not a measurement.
{"material": "amorphous Ge₄₀Te₃₈Se₂₂", "family": "selector and phase-change alloys", "design": {"base": "Ge", "second": "Se", "second_percent": 22, "third": "Te", "third_percent": 38, "fourth": null, "fourth_percent": 0}, "nominal_atomic_percent": {"Ge": 40.0, "Se": 22.0, "Te": 38.0}, "method": "One cell of this glass, which learned potentials quenched from the melt and DFT then relaxed. One cell's values scatter about the glass's. The melts were cooled under a load, which was chosen to bring six trial glasses near their measured densities. So fast a quench leaves more disorder than a real glass has, and the composition may really crystallise or unmix. VASP then calculated the cells in r²SCAN+rVV10 at one k-point, without spin. A cell counts as relaxed if no force is over 0.15 eV/Å. A learned potential proposes how the ions follow a strain or a field, and directions in which it slides are pinned. That can leave one cell's modulus a fifth too high. The moduli are Voigt's averages, an upper bound. Neighbours are counted within 0.4 Å of the sum of their covalent radii but not across four-membered rings, and their means are over the atoms. The mean bond length averages each kind of bond's median. The formation energy is from the elements' crystals and molecules, whose runs had their own cutoff and k-meshes, with no correction. The electrons' responses are plain r²SCAN's. The spectrum is of independent electrons on a finer mesh, with the empty bands raised by HSE06's shift. Tauc's line is fitted where α is 100,000 to 400,000 per cm. The index is at 1550 nm, from that spectrum alone. The index leaves out the defects' absorption, below the Tauc gap or under 0.25 eV in r²SCAN. A nearly gapless cell's index can be a fifth from the others'.", "check_against_measurements": {"summary": "Against measurements on chalcogenide films and glasses, this method's mean error, and its root-mean-square error in a change, were: density 3% low and 4% (32 cases, and 1 with no value); Young's modulus 14% low and 20% (32 cases); index 7% high and 11% (18 cases); dielectric constant κ 4% high and 24% (8 cases, and 2 with no value); Tauc gap 22% low and 29% (27 cases). Over amorphous materials of all sorts, they were 1% high and 2% for 50 bond lengths, and 1% high and 13% for 53 coordination numbers. Between like materials the Tauc gap did no better than predicting no change. There were too few cases to judge dielectric constant κ. No formation energy or thermal conductivity was compared.", "properties": {"density": {"bar": "met", "least_change_taken_as_resolved": "10%"}, "Young's modulus": {"bar": "missed, with an error in a change of 20%, against a bar of 13% and 44% for predicting no change", "least_change_taken_as_resolved": "22%"}, "refractive index": {"bar": "missed, with an error in a change of 11%, against a bar of 3.5% and 22% for predicting no change", "least_change_taken_as_resolved": "13%"}, "mean bond length": {"bar": "missed, with an error in a change of 2.7% among films, against a bar of 2% and 22% for predicting no change", "least_change_taken_as_resolved": "4%"}, "mean coordination number": {"bar": "missed, with an error in a change of 13% (15% among films), against a bar of 10% and 69% for predicting no change", "least_change_taken_as_resolved": "17%"}}, "failed": {"Tauc gap, between like materials": "an error in a change of 29%, against a bar of 9% and 24% for predicting no change"}}, "atoms_in_the_cell": {"Ge": 40, "Se": 22, "Te": 38}, "density_g_per_cm3": 5.132, "youngs_modulus_gpa": 22.322, "mean_coordination": 2.72, "mean_bond_length_angstrom": 2.597, "formation_energy_ev_per_atom": -0.03, "bulk_modulus_gpa": 17.145, "shear_modulus_gpa": 8.699, "failures": [], "structure_from_the_learned_potential": {"cubic_cell_side_angstrom": 14.423, "positions_angstrom": {"Ge": [[11.992, 5.028, 5.407], [10.849, 0.911, 10.536], [6.223, 9.775, 9.033], [2.975, 3.53, 9.752], [0.774, 7.532, 12.295], [0.793, 2.131, 11.584], [10.763, 4.806, 12.437], [4.573, 1.767, 12.547], [8.094, 2.852, 13.683], [13.512, 12.75, 10.01], [2.688, 5.904, 6.675], [8.065, 6.267, 5.865], [2.939, 5.348, 12.655], [14.164, 14.279, 13.056], [3.377, 7.966, 0.083], [2.178, 4.182, 2.107], [10.976, 5.783, 8.804], [5.004, 3.894, 5.152], [0.424, 6.74, 7.184], [1.215, 13.671, 2.243], [12.47, 11.466, 2.845], [1.014, 13.563, 6.382], [7.875, 9.197, 12.82], [9.695, 9.325, 2.741], [5.128, 8.66, 7.11], [3.322, 0.469, 1.493], [4.408, 12.215, 7.261], [12.89, 14.203, 6.69], [9.276, 8.04, 10.003], [6.422, 14.181, 0.583], [12.419, 8.74, 0.215], [8.138, 13.899, 8.091], [9.571, 13.262, 4.783], [6.448, 10.037, 1.06], [11.794, 1.365, 0.088], [8.375, 3.204, 7.62], [5.758, 0.624, 4.902], [1.204, 10.878, 13.681], [8.73, 2.97, 5.099], [14.051, 0.879, 3.208]], "Se": [[13.643, 9.709, 12.691], [4.69, 6.038, 14.333], [0.102, 1.415, 5.5], [12.125, 6.069, 11.036], [14.112, 12.731, 0.613], [2.879, 1.246, 10.396], [7.654, 4.835, 3.996], [11.084, 2.977, 4.642], [10.926, 10.639, 0.916], [0.873, 4.38, 10.428], [6.641, 11.149, 13.343], [2.904, 8.906, 12.35], [3.3, 14.265, 6.876], [7.24, 5.282, 7.869], [10.014, 9.459, 11.895], [7.984, 1.167, 3.781], [10.095, 0.165, 6.867], [6.915, 8.314, 5.528], [4.046, 6.959, 8.343], [11.814, 2.567, 12.245], [10.448, 3.262, 8.762], [4.652, 4.625, 11.0]], "Te": [[11.888, 13.077, 12.053], [8.88, 12.33, 10.065], [9.614, 14.083, 0.116], [6.746, 1.563, 8.834], [9.983, 3.136, 1.146], [4.075, 13.63, 13.547], [8.269, 0.606, 12.286], [4.999, 13.342, 2.906], [10.953, 10.76, 4.997], [13.478, 0.826, 9.124], [11.625, 14.129, 3.042], [0.752, 8.298, 9.252], [3.991, 9.745, 1.843], [11.166, 5.638, 0.45], [5.972, 2.547, 0.713], [3.494, 10.224, 5.847], [7.827, 7.853, 0.605], [1.025, 11.99, 4.239], [7.794, 11.202, 2.911], [13.894, 5.719, 3.759], [12.703, 11.376, 7.859], [8.716, 10.197, 8.219], [14.027, 8.171, 5.227], [3.21, 2.349, 3.761], [1.011, 7.012, 0.787], [3.677, 6.212, 4.335], [1.344, 12.599, 11.394], [6.835, 12.645, 6.15], [14.404, 9.378, 1.953], [13.944, 3.142, 1.935], [4.761, 11.739, 9.802], [13.311, 4.641, 7.67], [8.198, 4.806, 11.964], [6.543, 7.932, 10.887], [2.407, 2.91, 13.805], [12.474, 8.974, 9.208], [2.875, 3.336, 7.14], [10.506, 7.154, 5.686]]}}, "structure_relaxed_by_dft": {"cubic_cell_side_angstrom": 14.536, "positions_angstrom": {"Ge": [[12.071, 5.077, 5.466], [11.045, 1.008, 10.584], [6.423, 9.776, 9.236], [2.946, 3.603, 9.834], [0.524, 7.645, 12.354], [0.67, 2.126, 11.533], [10.857, 4.724, 12.547], [4.519, 1.769, 12.672], [8.073, 2.87, 13.779], [13.72, 13.091, 9.945], [2.697, 6.097, 6.85], [8.07, 6.291, 5.967], [2.907, 5.362, 12.767], [14.392, 14.36, 13.173], [3.317, 7.997, 14.528], [2.17, 4.124, 1.962], [11.061, 5.867, 8.746], [5.008, 4.171, 5.25], [0.396, 6.904, 7.35], [1.269, 13.509, 2.205], [12.549, 11.491, 2.934], [1.216, 13.327, 6.55], [7.968, 9.192, 12.864], [9.818, 9.343, 2.806], [5.263, 8.731, 7.321], [3.278, 0.37, 1.414], [4.592, 12.293, 7.267], [12.65, 0.203, 6.712], [10.215, 7.931, 10.498], [6.454, 14.283, 0.591], [12.427, 8.856, 0.192], [8.115, 14.022, 8.118], [9.53, 13.578, 4.696], [6.51, 10.024, 1.051], [11.822, 1.204, 0.248], [8.428, 3.227, 7.681], [5.722, 0.542, 4.923], [1.112, 10.899, 13.827], [8.798, 2.981, 5.184], [14.371, 0.67, 3.331]], "Se": [[13.643, 9.837, 12.733], [4.678, 6.089, 14.406], [0.439, 1.021, 5.617], [12.097, 6.238, 11.22], [14.117, 12.745, 0.555], [2.843, 1.298, 10.444], [7.667, 4.849, 4.092], [11.148, 3.051, 4.641], [11.003, 10.765, 1.028], [0.833, 4.448, 10.533], [6.785, 11.161, 13.469], [2.74, 8.908, 12.376], [3.601, 14.317, 6.67], [7.31, 5.316, 7.993], [10.187, 9.675, 12.245], [8.121, 1.227, 3.762], [9.98, 0.322, 6.867], [6.987, 8.366, 5.654], [4.154, 7.03, 8.521], [11.993, 2.585, 12.411], [10.518, 3.317, 8.759], [4.634, 4.669, 11.094]], "Te": [[12.081, 13.261, 12.025], [9.026, 12.471, 10.048], [9.611, 14.032, 0.069], [6.765, 1.598, 8.867], [9.965, 3.052, 1.173], [4.115, 13.704, 13.602], [8.431, 0.659, 12.392], [5.048, 13.406, 2.853], [10.932, 10.845, 5.014], [13.618, 1.105, 9.155], [11.842, 14.2, 3.105], [0.336, 8.593, 9.355], [3.999, 9.796, 1.735], [11.179, 5.47, 0.495], [5.96, 2.548, 0.727], [3.638, 10.249, 5.956], [7.882, 7.85, 0.574], [1.193, 11.872, 4.257], [7.82, 11.132, 2.966], [14.01, 5.785, 3.887], [12.852, 12.161, 7.614], [8.858, 10.339, 8.343], [14.021, 8.217, 5.326], [3.623, 2.511, 3.593], [0.963, 7.028, 0.743], [3.629, 6.451, 4.488], [1.379, 12.719, 11.471], [6.986, 12.699, 6.142], [0.005, 9.454, 1.871], [14.134, 3.005, 2.167], [4.952, 11.851, 9.821], [13.423, 4.738, 7.771], [8.286, 4.845, 12.091], [6.515, 7.946, 11.078], [2.307, 2.864, 13.92], [12.149, 9.023, 8.904], [2.827, 3.505, 7.244], [10.516, 7.17, 5.794]]}}, "run_times": ["melt and quench on a learned NEP in LAMMPS, and an anneal on PET-MAD-S 1.6, 6 runs (100 atoms): 749 to 1,441 s each on 4 vCPUs (AMD EPYC, Intel Xeon).", "r²SCAN+rVV10 relaxation in VASP, 6 runs (100 atoms): 537 to 2,071 s each on 16 vCPUs (AMD EPYC, Intel Xeon).", "r²SCAN response to a field in VASP, 4 runs (100 atoms): 2,436 to 3,221 s each on 16 vCPUs (AMD EPYC).", "r²SCAN+rVV10 force constants in VASP, 4 runs (100 atoms): 408 to 771 s each on 16 vCPUs (AMD EPYC, Intel Xeon).", "r²SCAN+rVV10 elastic constants in VASP, 6 runs (100 atoms): 865 to 1,245 s each on 16 vCPUs (AMD EPYC, Intel Xeon).", "HSE06 levels in VASP, 4 runs (100 atoms): 241 to 401 s each on 16 vCPUs (AMD EPYC).", "r²SCAN optical spectrum in VASP, 4 runs (100 atoms): 371 to 661 s each on 16 vCPUs (AMD EPYC, Intel Xeon)."]}